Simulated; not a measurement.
{"formula": "Tb4GaSbS9", "space_group": "Aea2", "property": "relaxed structure and ground state", "method": {"name": "revPBE+D3", "program": "our DFT code", "in_general": "The crystal is relaxed with density functional theory in our DFT code, a plane-wave PAW code, using revPBE+D3, with spin. That is revPBE, a GGA functional, with the D3(BJ) correction for dispersion forces. DFT starts from a learned potential's guess (PET-MAD or PET-OMat) where that lies near the starting structure, and from the starting structure too where the guess goes far. A few collinear magnetic orders are tried wherever a moment survives, and the relaxation keeps the starting symmetry unless such an order lowers it. All this is at 0 K, for perfectly ordered crystals, without zero-point energy, spin–orbit coupling or a Hubbard U.", "caveats": ["Holding 4f in the core can leave false steps in formation energy against La and Lu, which keep it in the valence. We haven't measured them in revPBE+D3. A frozen 4f shell overstates the lanthanides' contraction. In our r²SCAN tests against measured cells, insulators' volumes were typically 2% too large with Pr or Nd and 1 to 2% too small with Dy to Tm, against 0.5% too large with Y, La or Lu.", "Our PAW files hold the 4f electrons of Tb in the core, as those of a trivalent ion, so its 4f moments and levels are left out unless a method treats that shell by name."]}, "notes": ["Tb is calculated as trivalent, with its 4f electrons held in the core, so their moment and levels are left out. Its PAW file is pslibrary's, regenerated by Quantum ESPRESSO 7.5's atomic code with an added f projector that was set by agreement with VASP.", "Holding 4f in the core can leave false steps in formation energy against La and Lu, which keep it in the valence. We haven't measured them in revPBE+D3. A frozen 4f shell overstates the lanthanides' contraction. In our r²SCAN tests against measured cells, insulators' volumes were typically 2% too large with Pr or Nd and 1 to 2% too small with Dy to Tm, against 0.5% too large with Y, La or Lu."], "values": {"volume_Å3_per_atom": 21.09, "density_g_per_cm3": 5.86, "formation_energy_eV_per_atom": -1.704, "band_gap_eV": 2.18, "least_direct_gap_eV": 2.26, "magnetic_order_without_4f_moments": "none"}, "structure": {"cell": {"a": 13.398, "b": 13.673, "c": 13.816}, "sites": [["Tb", "8b", 0.1033, 0.172, 0], ["Tb", "8b", 0.1018, 0.1096, 0.4468], ["Tb", "8b", 0.1809, 0.1669, 0.717], ["Tb", "8b", 0.1829, 0.3907, 0.4902], ["Ga", "8b", 0.0917, 0.3958, 0.2264], ["Sb", "8b", 0.1139, 0.4191, 0.7542], ["S", "4a", 0, 0, 0.0088], ["S", "4a", 0, 0, 0.6299], ["S", "8b", 0.0079, 0.1975, 0.8224], ["S", "8b", 0.0644, 0.252, 0.5761], ["S", "8b", 0.0806, 0.0969, 0.2462], ["S", "8b", 0.1009, 0.4081, 0.9328], ["S", "8b", 0.1923, 0.3018, 0.1305], ["S", "8b", 0.1974, 0.4912, 0.3163], ["S", "8b", 0.2428, 0.235, 0.3828], ["S", "8b", 0.2499, 0.0558, 0.0707]], "relaxed_in": "revPBE+D3", "starting_structure": "a measured one from the Crystallography Open Database", "before_relaxation": {"space_group": "Aea2", "cell": {"a": 13.53, "b": 13.85, "c": 14.05}, "sites": [["Tb", "8b", 0.1008, 0.1716, 0], ["Tb", "8b", 0.1036, 0.1113, 0.4472], ["Tb", "8b", 0.1824, 0.1658, 0.7167], ["Tb", "8b", 0.1864, 0.3908, 0.4897], ["Ga", "8b", 0.0919, 0.3949, 0.2266], ["Sb", "8b", 0.1129, 0.4203, 0.7594], ["S", "4a", 0, 0, 0.0079], ["S", "4a", 0, 0, 0.6345], ["S", "8b", 0.0088, 0.1957, 0.8211], ["S", "8b", 0.0681, 0.2531, 0.5738], ["S", "8b", 0.0814, 0.0941, 0.2491], ["S", "8b", 0.0994, 0.4105, 0.9327], ["S", "8b", 0.1901, 0.3014, 0.1312], ["S", "8b", 0.1971, 0.4887, 0.3149], ["S", "8b", 0.2458, 0.2342, 0.3837], ["S", "8b", 0.2489, 0.0573, 0.0688]]}}, "measured": ["Measured at an unlisted temperature: a = 13.530 Å, b = 13.850 Å and c = 14.050 Å (Chen et al., Journal of the American Chemical Society, 2011; COD 4105842). The relaxed volume is 3.9% smaller. In the measured cell, the relaxed fractional coordinates put every atom within 0.08 Å of its measured place."], "notes_on_the_results": {"notes": ["Relaxed Tb₄GaSbS₉: space group Aea2, 60 atoms in the primitive cell, 21.09 Å³ per atom, 5.86 g/cm³", "Neighbours: Tb1 and Tb3 have 8 S (6 at 2.68 to 2.80 and 2 at 3.36 to 3.57 Å) [more S from 3.76 Å]. Tb2 has 8 S (6 at 2.69 to 2.79 and 2 at 3.24 to 3.47 Å) [1 more S at 3.62 Å]. Tb4 has 8 S (7 at 2.67 to 3.01 and 1 at 3.66 Å). Ga has 4 S (1 at 2.27, 2 at 2.29 and 1 at 2.31 Å) [GaS₄ tetrahedron, angles 106 to 112°]. Sb has 4 S at 2.47 to 2.85 Å [SbS₄, all to one side, with angles of 78 to 158°]. S1 has 4 Tb (2 at 2.73 and 2 at 2.88 Å). S2 has 2 Ga at 2.31 Å (109° apart) and 4 Tb (2 at 3.24 and 2 at 3.54 Å). S3 has 1 Ga at 2.27 Å and 4 Tb (2 at 2.77 to 2.79 and 2 at 3.47 to 3.66 Å). S4, S9 and S10 have 4 Tb at 2.67 to 2.76 Å. S5 has 2 Sb at 2.47 and 2.62 Å and 3 Tb (1 at 2.79, 1 at 3.36 and 1 at 3.57 Å). S6 has 1 Sb at 2.48 Å and 4 Tb at 2.73 to 3.36 Å. S7 has 1 Ga at 2.29 Å and 3 Tb (1 at 2.78, 1 at 2.80 and 1 at 2.83 Å). S8 has 1 Ga at 2.29 Å, 2 Tb at 2.77 and 2.78 Å and 1 Sb at 2.85 Å. The shortest Tb–Sb distance is 3.60 Å, Tb–Ga 3.75 Å, Ga–Ga 3.76 Å, Sb–Sb 3.77 Å, Tb–Tb 3.93 Å and Ga–Sb 3.98 Å.", "Formation energy: −1.704 eV per atom, from hcp Tb (space group P6_3/mmc), α-Ga (space group Cmce), rhombohedral Sb (space group R-3m) and orthorhombic S₈ (space group Fddd).", "Magnetism: no moments survive from a start with parallel spins. Tb's 4f moment is left out, since its 4f electrons are held in the core.", "Band gap (revPBE+D3): 2.18 eV, indirect, from a point near k = (0.33, 0, 0) to the zone-boundary point k = (0.5, 0, 1). The least direct gap is 2.26 eV, at a point near k = (0.33, 0, 0). Here k is in the reciprocal axes of the conventional cell."]}, "run_times": {"this_calculation": ["The learned potential PET-OMat, first guess at the structure, which DFT may not use (60 atoms): 9 s on 4 vCPUs (AMD EPYC).", "Our DFT code, revPBE+D3 single point, 2 runs (60 atoms): 39 s (8 k-points, spin-polarised) and 66 s (32 k-points) on 16 vCPUs.", "Our DFT code, revPBE+D3 relaxation (60 atoms, 8 k-points, 8 steps): 2.3 min on 16 vCPUs (AMD EPYC).", "Our DFT code, revPBE+D3 single point with band energies, 3 runs (60 atoms, 8 k-points): from 55 s (bands at 9 k-points) to 5.2 min (bands at 36 k-points) on 16 vCPUs, summing to 9.5 min.", "s-dftd3, D3 dispersion energies at several volumes (60 atoms): 1 s on 4 vCPUs (Intel Xeon).", "Together these used 3.6 vCPU-hours."]}}